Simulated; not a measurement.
{"formula": "AcCoNbO6", "space_group": "C2", "property": "band gap", "method": {"name": "HSE06, without phonons or spin–orbit coupling, but for the values that name the coupling", "program": "dft", "known_error": "In our tests on 44 magnetic insulators of 3d metals, HSE06 missed the measured gap, mostly an edge of absorption, by 0.7 eV on average, and was usually too wide."}, "notes": ["Whether the gap is direct is judged in the zone of the magnetic cell, which is twice as large as the crystal's primitive cell and folds its bands.", "Excitations within a partly filled d shell can absorb light far below this gap.", "That is with the moments along c, and is only an estimate, since a magnet's band edges may be other states in the two methods.", "The remaining notes are on the crystal's structure and ground state.", "The crystal's structure is within 0.1 Å of space group P312.", "r²SCAN+U can choose the wrong magnetic order, or give one to a crystal that really has none.", "With a U, an order of the d orbitals can distort a crystal far more than it really does."], "caution": "The crystal's structure or ground state is in some doubt; see the notes after the results.", "structure": {"cell": {"a": 5.142, "b": 8.839, "c": 5.365, "beta": 90.59}, "sites": [["Co", "2a", 0, 0, 0], ["Ac", "2b", 0, 0.3314, 0.5], ["Nb", "2a", 0, 0.6632, 0], ["O", "4c", 0.116, 0.8387, 0.2022], ["O", "4c", 0.1802, 0.1353, 0.202], ["O", "4c", 0.2017, 0.5204, 0.2063]], "relaxed_in": "r²SCAN+U (U = 2.3 eV on Co)", "starting_structure": "a calculated one from the Alexandria database"}, "values": {"band_gap_eV": 3.07, "gap_type": "indirect", "least_direct_gap_eV": 3.16, "band_gap_with_spin_orbit_eV": 3.04, "sizes_of_the_largest_moments_within_atomic_spheres_μB": {"Co": 1}}, "ground_state": {"method": "r²SCAN+U", "program": "dft", "energy_above_hull_meV_per_atom": 99, "band_gap_eV": 1.99, "band_gap_with_spin_orbit_eV": 1.97, "magnetic_order": "antiferromagnetic"}, "notes_on_the_results": {"notes": ["The gap with spin–orbit coupling is HSE06's, less the 0.03 eV that the coupling takes from the gap in r²SCAN+U on this structure.", "The remaining notes are on the crystal's structure and ground state.", "The crystal's relaxation began in space group P312 with 9 atoms in the primitive cell, and didn't keep that symmetry."]}, "run_times": {"this_property": ["HSE06 single point with band energies (18 atoms, 36 k-points, bands at 5 k-points, spin-polarised): 1.8 min on 32 vCPUs (Intel Xeon)."]}}